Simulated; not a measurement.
{"formula": "WMn8Ru3", "space_group": "P3m1", "property": "altermagnetism and spin splitting", "method": {"name": "r²SCAN", "program": "dft", "known_error": "Its classing of a given order agreed with a second analysis for all 137 antiferromagnets in our tests, so it is as sure as the calculated order and structure."}, "notes": ["The values leave out spin–orbit coupling.", "The remaining notes are on the crystal's structure and ground state.", "A non-collinear magnetic order, of which none was calculated, may be lower.", "r²SCAN can give a metal moments that are too large, or that the real one lacks, and can choose the wrong order."], "caution": "The crystal's structure or ground state is in some doubt; see the notes after the results.", "structure": {"cell": {"a": 4.783, "c": 7.766}, "sites": [["W", "1a", 0, 0, 0], ["Mn", "1b", "1/3", "2/3", 0.0696], ["Mn", "1b", "1/3", "2/3", 0.5704], ["Mn", "3d", 0.1598, 0.8402, 0.321], ["Mn", "3d", 0.5075, 0.4925, 0.8174], ["Ru", "1a", 0, 0, 0.6454], ["Ru", "1c", "2/3", "1/3", 0.1357], ["Ru", "1c", "2/3", "1/3", 0.4989]], "relaxed_in": "r²SCAN", "starting_structure": "a calculated one from the Alexandria database"}, "values": {"is_altermagnet": false, "largest_spin_moment_within_a_sphere_μB": 2.87}, "ground_state": {"method": "r²SCAN", "program": "dft", "energy_above_hull_meV_per_atom": 227, "magnetic_order": "antiferromagnetic"}, "notes_on_the_results": {"notes": ["In the calculated order, spins are opposed in 2/3 of the Mn4–Mn4 pairs at 2.28 Å and in 2/3 of the Mn3–Mn3 pairs at 2.29 Å. An element's sites are numbered as they come in the structure. The real crystal's pattern can be another.", "It isn't an altermagnet, since a translation takes one spin's atoms to the other's, which makes the two spins' bands the same at every k-point. None of the orders that were searched is one.", "The remaining notes are on the crystal's structure and ground state.", "In its magnetic order, a distortion strains the crystal by up to 0.8% and shifts atoms by up to 0.08 Å, which is averaged out in the structure that is given."]}}